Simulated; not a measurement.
{"formula": "Sr2PdAu3", "space_group": "Pmm2", "property": "Bader charges", "method": {"name": "r²SCAN, with Bader's analysis of the density", "program": "our DFT code", "known_error": "In our tests on over 100 crystals, our DFT code's and VASP's mean charges of an element differed by 0.01 e in the median, and by about 0.3 e at most, in perchlorates, where our DFT code's match a calculation with all the electrons."}, "notes": ["Sites are numbered by element in the order of the structure's list, and are given only where an element's atoms differ by 0.05 e or more.", "A Bader charge is not an oxidation state: in a salt it's usually smaller, and in an alloy it also counts how the atoms share the space.", "Our own script averages the atoms' charges, and gives any maximum of the density on a bond between two like atoms of a non-metal or metalloid to those atoms.", "Electrons between the atoms, as in an electride, count as an atom's unless the density has a maximum there.", "The values leave out spin–orbit coupling."], "values": {"mean_charges_e": {"Sr": 1.46, "Pd": -0.66, "Au": -0.75}, "charges_of_unlike_sites_e": {"Au1": -0.74, "Au2": -0.81, "Au3": -0.71}, "mean_basin_volumes_Å3": {"Sr": 18.9, "Pd": 25.7, "Au": 29.0}}, "structure": {"cell": {"a": 3.973, "b": 4.665, "c": 8.113}, "sites": [["Sr", "1a", 0, 0, 0], ["Sr", "1b", 0, 0.5, 0.4857], ["Pd", "1c", 0.5, 0, 0.3229], ["Au", "1c", 0.5, 0, 0.6512], ["Au", "1d", 0.5, 0.5, 0.1641], ["Au", "1d", 0.5, 0.5, 0.8269]], "relaxed_in": "r²SCAN", "starting_structure": "a calculated one from the Alexandria database"}, "ground_state": {"method": "r²SCAN", "program": "our DFT code", "energy_above_hull_meV_per_atom": 25, "magnetic_order": "none"}, "run_times": {"this_property": ["Our DFT code, r²SCAN single point with Bader charges (6 atoms, 576 k-points): 41 s on 4 vCPUs (AMD EPYC)."]}}